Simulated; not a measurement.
{"series": "A molecule breaks one of a surface atom's bonds (the etchant: HI; the proton's relay: none; the surface: Ge(110), with one H on each top Ge atom; the site: 1; the atom's end groups: I; the atom's bonds to the solid: 3; the kind of bond: one to the solid)", "what_changes": "the bond", "about": "These values are gathered from the members' own records, and the series may have further members that aren't given here. A pair of members is compared in the methods that have both. The methods disagree on it if two put it in opposite orders, each by more than any stated margin, and it's otherwise too close to tell if one is within that margin. Signs are counted likewise. A percentage is null where the mean size is within the margin. Agreement between methods doesn't show that they're right.", "quantities": [{"quantity": "the adsorption energy, in eV", "methods_and_checks": [{"for": ["to *Ge (a back bond)"], "about": "Plane-wave PAW DFT on slabs in VASP 6.6.1, with no zero-point terms. A learned potential proposed the structures, r²SCAN+rVV10 converged them, and any other method is a single point on those. Where 17 saddles from the same search were set against experiments, mostly for small molecules on silicon and metals, r²SCAN+rVV10's energy from the gas was off by 0.38 eV on average (70% of their mean size), and too low in 16. Against seven measured activation energies of eliminations from silanes, halodisilanes and germanes in the gas, r²SCAN+rVV10 with zero-point terms was off by 0.18 eV on average (8%), and missed our mark on the changes between like reactions (0.28 eV off, or about 100% of their mean size). On those molecules ωB97M-V (7%) and CCSD(T) (5%) met our marks. The highest step of one atom's removal didn't predict the measured activation energies of eight whole etches of Si and SiO₂, and missed our mark. Three of those, all by halogens or their atoms, had a stage for which no path to a stable product was found, and the other five were off by 0.8 eV on average (about 80%). These checks, and any counts of repeated searches, are from calculations in our DFT code, another code. The quickest 26 of 28 steps that were searched afresh in both codes had the same sort of outcome, though in one a search found only a part of the path. Their r²SCAN+rVV10 barriers and other energies differed by a mean 0.018 eV (under 2%), and by at most 0.05 eV but for two reaction energies (0.13 and 0.28 eV), whose searches probably found different products. The other 2 weren't compared. RPBE has no dispersion term, so can put a state that dispersion binds, as it does a large adsorbed molecule, far too high. The methods' agreement is therefore also counted without it. A value “on a cluster” is a hybrid's on the slab, corrected to the named method on a cluster that is cut from it, and so isn't independent of that hybrid's."}, {"for": ["to *GeH (a chain bond)"], "about": "Plane-wave PAW DFT on slabs in VASP 6.6.1, with no zero-point terms. A learned potential proposed the structures, r²SCAN+rVV10 converged them, and any other method is a single point on those. Where 17 saddles from the same search were set against experiments, mostly for small molecules on silicon and metals, r²SCAN+rVV10's energy from the gas was off by 0.38 eV on average (70% of their mean size), and too low in 16. Against seven measured activation energies of eliminations from silanes, halodisilanes and germanes in the gas, r²SCAN+rVV10 with zero-point terms was off by 0.18 eV on average (8%), and missed our mark on the changes between like reactions (0.28 eV off, or about 100% of their mean size). On those molecules ωB97M-V (7%) and CCSD(T) (5%) met our marks. The highest step of one atom's removal didn't predict the measured activation energies of eight whole etches of Si and SiO₂, and missed our mark. Three of those, all by halogens or their atoms, had a stage for which no path to a stable product was found, and the other five were off by 0.8 eV on average (about 80%). These checks, and any counts of repeated searches, are from calculations in our DFT code, another code. The quickest 26 of 28 steps that were searched afresh in both codes had the same sort of outcome, though in one a search found only a part of the path. Their r²SCAN+rVV10 barriers and other energies differed by a mean 0.018 eV (under 2%), and by at most 0.05 eV but for two reaction energies (0.13 and 0.28 eV), whose searches probably found different products. The other 2 weren't compared. RPBE has no dispersion term, so can put a state that dispersion binds, as it does a large adsorbed molecule, far too high. The methods' agreement is therefore also counted without it."}], "members": [{"member": "to *Ge (a back bond)", "note": "Its own record lists a doubt.", "r²SCAN+rVV10": -0.2, "HSE06-D3(BJ)": -0.27, "rev-vdW-DF2": -0.23, "RPBE": 0.05, "ωB97M-V on a cluster": -0.24}, {"member": "to *GeH (a chain bond)", "r²SCAN+rVV10": -0.24, "HSE06-D3(BJ)": -0.34, "rev-vdW-DF2": -0.27, "RPBE": 0.01}], "agreement": {"margin": 0.03, "all methods but RPBE and ωB97M-V on a cluster": {"on_each_member's_sign": {"agree": 2, "disagree": 0}, "on_each_pair's_order": {"agree": 1, "disagree": 0}}, "all methods": {"on_each_member's_sign": {"agree": 0, "disagree": 1, "too_close_to_tell": 1}, "on_each_pair's_order": {"agree": 1, "disagree": 0}}, "HSE06-D3(BJ) against r²SCAN+rVV10": {"on_each_member's_sign": {"agree": 2, "disagree": 0}, "on_each_pair's_order": {"agree": 1, "disagree": 0}, "mean_difference": -0.085, "mean_absolute_difference_as_percent_of_the_mean_size": 38.6, "mean_absolute_difference_in_changes_between_members_as_percent_of_their_mean_size": 75.0}, "rev-vdW-DF2 against r²SCAN+rVV10": {"on_each_member's_sign": {"agree": 2, "disagree": 0}, "on_each_pair's_order": {"agree": 1, "disagree": 0}, "mean_difference": -0.03, "mean_absolute_difference_as_percent_of_the_mean_size": 13.6, "mean_absolute_difference_in_changes_between_members_as_percent_of_their_mean_size": 0.0}, "RPBE against r²SCAN+rVV10": {"on_each_member's_sign": {"agree": 0, "disagree": 1, "too_close_to_tell": 1}, "on_each_pair's_order": {"agree": 1, "disagree": 0}, "mean_difference": 0.25, "mean_absolute_difference_as_percent_of_the_mean_size": 113.6, "mean_absolute_difference_in_changes_between_members_as_percent_of_their_mean_size": 0.0}}}, {"quantity": "the reaction energy, in eV", "methods_and_checks": [{"for": ["to *Ge (a back bond)"], "about": "Plane-wave PAW DFT on slabs in VASP 6.6.1, with no zero-point terms. A learned potential proposed the structures, r²SCAN+rVV10 converged them, and any other method is a single point on those. Where 17 saddles from the same search were set against experiments, mostly for small molecules on silicon and metals, r²SCAN+rVV10's energy from the gas was off by 0.38 eV on average (70% of their mean size), and too low in 16. Against seven measured activation energies of eliminations from silanes, halodisilanes and germanes in the gas, r²SCAN+rVV10 with zero-point terms was off by 0.18 eV on average (8%), and missed our mark on the changes between like reactions (0.28 eV off, or about 100% of their mean size). On those molecules ωB97M-V (7%) and CCSD(T) (5%) met our marks. The highest step of one atom's removal didn't predict the measured activation energies of eight whole etches of Si and SiO₂, and missed our mark. Three of those, all by halogens or their atoms, had a stage for which no path to a stable product was found, and the other five were off by 0.8 eV on average (about 80%). These checks, and any counts of repeated searches, are from calculations in our DFT code, another code. The quickest 26 of 28 steps that were searched afresh in both codes had the same sort of outcome, though in one a search found only a part of the path. Their r²SCAN+rVV10 barriers and other energies differed by a mean 0.018 eV (under 2%), and by at most 0.05 eV but for two reaction energies (0.13 and 0.28 eV), whose searches probably found different products. The other 2 weren't compared. RPBE has no dispersion term, so can put a state that dispersion binds, as it does a large adsorbed molecule, far too high. The methods' agreement is therefore also counted without it. A value “on a cluster” is a hybrid's on the slab, corrected to the named method on a cluster that is cut from it, and so isn't independent of that hybrid's."}, {"for": ["to *GeH (a chain bond)"], "about": "Plane-wave PAW DFT on slabs in VASP 6.6.1, with no zero-point terms. A learned potential proposed the structures, r²SCAN+rVV10 converged them, and any other method is a single point on those. Where 17 saddles from the same search were set against experiments, mostly for small molecules on silicon and metals, r²SCAN+rVV10's energy from the gas was off by 0.38 eV on average (70% of their mean size), and too low in 16. Against seven measured activation energies of eliminations from silanes, halodisilanes and germanes in the gas, r²SCAN+rVV10 with zero-point terms was off by 0.18 eV on average (8%), and missed our mark on the changes between like reactions (0.28 eV off, or about 100% of their mean size). On those molecules ωB97M-V (7%) and CCSD(T) (5%) met our marks. The highest step of one atom's removal didn't predict the measured activation energies of eight whole etches of Si and SiO₂, and missed our mark. Three of those, all by halogens or their atoms, had a stage for which no path to a stable product was found, and the other five were off by 0.8 eV on average (about 80%). These checks, and any counts of repeated searches, are from calculations in our DFT code, another code. The quickest 26 of 28 steps that were searched afresh in both codes had the same sort of outcome, though in one a search found only a part of the path. Their r²SCAN+rVV10 barriers and other energies differed by a mean 0.018 eV (under 2%), and by at most 0.05 eV but for two reaction energies (0.13 and 0.28 eV), whose searches probably found different products. The other 2 weren't compared. RPBE has no dispersion term, so can put a state that dispersion binds, as it does a large adsorbed molecule, far too high. The methods' agreement is therefore also counted without it."}], "members": [{"member": "to *Ge (a back bond)", "note": "Its own record lists a doubt.", "r²SCAN+rVV10": -0.23, "HSE06-D3(BJ)": -0.28, "rev-vdW-DF2": -0.3, "RPBE": 0.09, "ωB97M-V on a cluster": -0.26}, {"member": "to *GeH (a chain bond)", "r²SCAN+rVV10": 1.31, "HSE06-D3(BJ)": 1.18, "rev-vdW-DF2": 1.14, "RPBE": 1.76}], "agreement": {"margin": 0.03, "all methods but RPBE and ωB97M-V on a cluster": {"on_each_member's_sign": {"agree": 2, "disagree": 0}, "on_each_pair's_order": {"agree": 1, "disagree": 0}}, "all methods": {"on_each_member's_sign": {"agree": 1, "disagree": 1}, "on_each_pair's_order": {"agree": 1, "disagree": 0}}, "HSE06-D3(BJ) against r²SCAN+rVV10": {"on_each_member's_sign": {"agree": 2, "disagree": 0}, "on_each_pair's_order": {"agree": 1, "disagree": 0}, "mean_difference": -0.09, "mean_absolute_difference_as_percent_of_the_mean_size": 11.7, "mean_absolute_difference_in_changes_between_members_as_percent_of_their_mean_size": 5.2}, "rev-vdW-DF2 against r²SCAN+rVV10": {"on_each_member's_sign": {"agree": 2, "disagree": 0}, "on_each_pair's_order": {"agree": 1, "disagree": 0}, "mean_difference": -0.12, "mean_absolute_difference_as_percent_of_the_mean_size": 15.6, "mean_absolute_difference_in_changes_between_members_as_percent_of_their_mean_size": 6.5}, "RPBE against r²SCAN+rVV10": {"on_each_member's_sign": {"agree": 1, "disagree": 1}, "on_each_pair's_order": {"agree": 1, "disagree": 0}, "mean_difference": 0.385, "mean_absolute_difference_as_percent_of_the_mean_size": 50.0, "mean_absolute_difference_in_changes_between_members_as_percent_of_their_mean_size": 8.4}}}]}